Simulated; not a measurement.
{"formula": "BaTaF7", "space_group": "Pa-3", "property": "band gap under pressure", "method": {"name": "r²SCAN, from cells of slightly less and more volume with the shape and atoms relaxed, at 0 K", "program": "dft", "known_error": "In our tests of r²SCAN on nine mostly stiff crystals without moments, the gap's dE/d ln V was on average 1.0 eV from the measured one and its dE/dP 7 meV per GPa, though a soft crystal's error per GPa can be many times that."}, "notes": ["The slopes leave out spin–orbit coupling, which can change them.", "The remaining notes are on the crystal's structure and ground state.", "The gap of a halide in r²SCAN is typically 25 to 35% too narrow, by our tests."], "caution": "Some of these results are doubtful; see the notes after them.", "structure": {"cell": {"a": 9.908}, "sites": [["Ba", "4a", 0, 0, 0], ["Ba", "4b", 0.5, 0.5, 0.5], ["Ta", "8c", 0.2234, 0.2234, 0.2234], ["F", "8c", 0.3358, 0.3358, 0.3358], ["F", "24d", 0.0529, 0.1178, 0.2561], ["F", "24d", 0.1008, 0.1348, 0.7747]], "relaxed_in": "r²SCAN", "starting_structure": "a calculated one from the Materials Project"}, "values": {"gap_slope_with_pressure_meV_per_GPa": 16.7, "gap_slope_with_log_volume_eV": -0.88, "least_direct_gap_slope_with_log_volume_eV": -0.89, "hydrostatic_bulk_modulus_GPa": 52.3}, "ground_state": {"method": "r²SCAN", "program": "dft", "energy_above_hull_meV_per_atom": 0, "band_gap_eV": 6.54, "band_gap_with_spin_orbit_eV": 6.48, "magnetic_order": "none"}, "notes_on_the_results": {"notes": ["With 2% less and more volume (steps of 0.02 in ln V), and the shape and atoms relaxed, the pressure changes by +1.12 and −0.97 GPa, which is a bulk modulus of 52.3 GPa.", "The r²SCAN gap changes by +18 meV when squeezed and by −17 meV when stretched, so dE/d ln V is −0.88 eV and dE/dP is 16.7 meV per GPa.", "The gap stays direct, so the least direct gap has nearly the same slope.", "A slope of under 1 eV in the volume is within the method's error, so even its sign is unsure.", "The remaining notes are on the crystal's structure and ground state.", "Learned potentials relaxed some other structures of this formula and put them higher, and DFT didn't calculate them, so one may still be lower."]}, "run_times": {"this_property": ["r²SCAN relaxation in a fixed cell, 3 runs (72 atoms, 54 k-points): from 39 s (2 steps) to 62 s (4 steps) on 16 vCPUs (AMD EPYC), summing to 2.6 min.", "r²SCAN single point with band energies, 3 runs (72 atoms, 3×3×3 k-mesh, bands at 27 k-points): 38 to 41 s each on 16 vCPUs (AMD EPYC), summing to 1.9 min.", "Together these used 73 vCPU-minutes."]}}